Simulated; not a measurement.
{"formula": "BaCuSeF", "space_group": "P4/nmm", "property": "phonon spectrum", "method": {"name": "harmonic phonons by finite displacements in r²SCAN", "program": "Our DFT code for the forces and phonopy 4.13 for the interpolation, with our own scripts for the force constants and sums", "known_error": "In our tests of r²SCAN, 11 of 136 crystals with a measured structure had an imaginary mode, and in 7 crystals whose lowest mode was at 20i to 73i cm⁻¹, VASP's lay within 9 cm⁻¹ of it."}, "notes": ["The force constants are from frozen waves at 8 distinct wavevectors, on a superlattice that is at least 11 Å across.", "The LO–TO splitting is from Born charges and ε∞ found by perturbation theory in our DFT code with r²SCAN.", "The optical frequencies at Γ are without the shift of the longitudinal modes.", "The zone's boundary is listed only where a wave doubles the cell.", "The dispersion's lines are in the reciprocal axes of the conventional cell, and run from Γ up to the wave that doubles the primitive cell. A point with * is interpolated, which is least sure for the lowest branches, and can make a real mode imaginary. At ζ = 0 the longitudinal modes have their shift for that direction.", "A negative frequency is an imaginary one.", "The remaining notes are on the crystal's structure and ground state.", "r²SCAN puts Cu's and Ag's filled d levels too high, so such a compound's gap is typically 0.6 to 1.1 eV too narrow, and can close."], "caution": "Some of these results are doubtful; see the notes after them.", "values": {"has_imaginary_modes": true, "most_imaginary_frequency_cm-1": -9, "most_imaginary_at": "Z", "highest_frequency_cm-1": 355, "optical_frequencies_at_gamma_cm-1": [16, 16, 69, 69, 86, 86, 87, 97, 116, 116, 128, 133, 156, 156, 172, 206, 206, 208, 264, 264, 275], "highest_longitudinal_frequency_at_gamma_cm-1": 355, "frequencies_at_zone_boundary_cm-1": {"Z": [-9, -9, 42, 42, 54, 54, 60, 64, 88, 88, 97, 117, 117, 137, 156, 156, 157, 167, 206, 206, 208, 264, 264, 355], "X": [41, 41, 50, 50, 76, 76, 81, 81, 88, 88, 132, 132, 135, 135, 144, 144, 171, 171, 224, 224, 236, 236, 263, 263], "R": [42, 42, 60, 60, 70, 70, 75, 75, 85, 85, 136, 136, 137, 137, 142, 142, 171, 171, 224, 224, 236, 236, 264, 264], "M": [44, 44, 77, 77, 81, 81, 88, 88, 95, 95, 134, 134, 146, 146, 158, 158, 168, 168, 188, 188, 217, 217, 296, 296], "A": [46, 46, 78, 78, 81, 81, 87, 87, 95, 95, 131, 131, 150, 150, 158, 158, 166, 166, 188, 188, 217, 217, 296, 296]}, "dispersion_cm-1": {"(ζ, 0, 0)": {"ζ = 0": [0, 0, 0, 16, 16, 69, 69, 86, 86, 87, 97, 116, 128, 133, 142, 156, 156, 172, 206, 209, 247, 264, 264, 275], "ζ = 1/24*": [-4, 6, 13, 17, 21, 69, 69, 84, 86, 90, 97, 116, 128, 133, 143, 156, 156, 172, 206, 209, 248, 263, 264, 274], "ζ = 1/8*": [18, 18, 23, 37, 39, 67, 69, 79, 85, 96, 100, 117, 127, 133, 145, 155, 160, 170, 208, 209, 250, 258, 262, 273], "ζ = 1/4*": [32, 33, 43, 55, 59, 70, 72, 76, 82, 93, 118, 122, 129, 130, 149, 151, 167, 168, 211, 214, 246, 255, 256, 271], "ζ = 3/8*": [39, 40, 52, 53, 69, 72, 74, 79, 88, 96, 127, 128, 129, 138, 144, 147, 170, 171, 216, 224, 234, 247, 259, 268], "ζ = 1/2": [41, 41, 50, 50, 76, 76, 81, 81, 88, 88, 132, 132, 135, 135, 144, 144, 171, 171, 224, 224, 236, 236, 263, 263]}, "(ζ, ζ, 0)": {"ζ = 0": [0, 0, 0, 16, 16, 69, 69, 86, 86, 87, 97, 116, 128, 133, 142, 156, 156, 172, 206, 209, 247, 264, 264, 275], "ζ = 1/24*": [-4, 12, 17, 20, 23, 68, 70, 82, 87, 91, 97, 116, 128, 133, 143, 156, 156, 171, 205, 209, 248, 263, 263, 274], "ζ = 1/8*": [22, 34, 39, 42, 47, 65, 73, 74, 94, 94, 99, 122, 126, 132, 147, 158, 160, 168, 203, 210, 255, 255, 256, 275], "ζ = 1/4": [36, 44, 59, 61, 64, 74, 81, 88, 89, 104, 113, 127, 130, 134, 153, 163, 164, 165, 198, 213, 231, 240, 274, 284], "ζ = 3/8*": [37, 41, 74, 77, 77, 79, 82, 90, 91, 99, 128, 135, 138, 143, 157, 163, 164, 167, 191, 202, 216, 226, 290, 293], "ζ = 1/2": [44, 44, 77, 77, 81, 81, 88, 88, 95, 95, 134, 134, 146, 146, 158, 158, 168, 168, 188, 188, 217, 217, 296, 296]}, "(0, 0, ζ)": {"ζ = 0": [0, 0, 0, 16, 16, 69, 69, 86, 86, 97, 99, 116, 116, 133, 148, 156, 156, 172, 206, 206, 209, 264, 264, 355], "ζ = 1/8*": [-6, -6, 16, 20, 20, 68, 68, 86, 86, 96, 97, 116, 116, 134, 149, 156, 156, 172, 206, 206, 208, 264, 264, 355], "ζ = 1/4*": [-8, -8, 29, 29, 32, 63, 63, 87, 87, 87, 97, 116, 116, 136, 152, 156, 156, 170, 206, 206, 208, 264, 264, 355], "ζ = 3/8*": [-9, -9, 37, 37, 47, 58, 58, 76, 87, 87, 97, 117, 117, 137, 156, 156, 156, 168, 206, 206, 208, 264, 264, 355], "ζ = 1/2": [-9, -9, 42, 42, 54, 54, 60, 64, 88, 88, 97, 117, 117, 137, 156, 156, 157, 167, 206, 206, 208, 264, 264, 355]}}, "density_of_states": {"bin_width_cm-1": 20, "percent_of_modes": [0, 6, 8, 13, 14, 2, 14, 9, 9, 2, 7, 5, 4, 4, 3, 0, 0, 0], "percent_imaginary": "<0.1"}, "mean_frequency_cm-1": null, "zero_point_energy_meV_per_atom": null, "vibrational_entropy_J_per_K_mol_atoms": null, "isochoric_heat_capacity_J_per_K_mol_atoms": null}, "structure": {"origin_choice": 2, "cell": {"a": 4.221, "c": 9.17}, "sites": [["Ba", "2c", 0.25, 0.25, 0.3288], ["Cu", "2a", 0.75, 0.25, 0], ["Se", "2c", 0.25, 0.25, 0.8483], ["F", "2b", 0.75, 0.25, 0.5]], "relaxed_in": "r²SCAN", "starting_structure": "a calculated one from the Materials Project"}, "ground_state": {"method": "r²SCAN", "program": "our DFT code", "energy_above_hull_meV_per_atom": 0, "magnetic_order": "none"}, "notes_on_the_results": {"notes": ["There are imaginary modes at 1 of the 8 wavevectors that were calculated. The lowest calculated mode is 9i cm⁻¹ at Z. It has 57% of its kinetic energy on Cu, 26% on Se and 15% on Ba, and moves the atoms mostly perpendicular to c. Cu moves furthest. So the crystal would probably distort at 0 K, unless zero-point motion prevents it. Heat can make such a structure stable, which harmonic phonons can't show.", "The sums over the modes don't count as values, since they need every mode to be real. With every imaginary mode taken as a real one of the same size, the sums over the zone give a mean frequency of 136 cm⁻¹, a zero-point energy of 25.4 meV per atom, and at 298 K an entropy of 40.0 and a heat capacity of 23.8 J/(K·mol of atoms). The lowest gap in the spectrum runs from 173 to 188 cm⁻¹."]}, "run_times": {"this_property": ["Our DFT code, r²SCAN single point, 9 runs (8 atoms, 128 k-points): 11 to 24 s each on 4 vCPUs (AMD EPYC), summing to 3.1 min.", "Our DFT code, r²SCAN single point, 24 runs: from 13 s (16 atoms, 64 k-points) to 39 s (32 atoms, 32 k-points) on 16 vCPUs (AMD EPYC), summing to 9.1 min.", "Our DFT code, r²SCAN DFPT permittivity and Born charges with their ground state (8 atoms, 100 k-points, further k-points of its own for the field's response): 78 s on 4 vCPUs (AMD EPYC).", "phonopy, phonon spectrum and thermal properties from given force constants (8 atoms): 2 s on 4 vCPUs (AMD EPYC).", "phonopy, phonon density of states from given force constants (8 atoms): 2 s on 4 vCPUs (AMD EPYC).", "phonopy, phonon dispersion from given force constants (8 atoms): 2 s on 4 vCPUs (AMD EPYC).", "Together these used 2.7 vCPU-hours."]}}